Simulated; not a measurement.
{"formula": "SnGeTe2", "space_group": "Pnma", "property": "electronic permittivity and Born charges", "method": {"name": "HSE06 perturbation theory, with the ions held, on the structure from r²SCAN+rVV10", "program": "dft", "known_error": "In our tests of HSE06 on 19 crystals without moments, the electronic permittivity was typically 2% from the measured one, and at worst 35% too low."}, "notes": ["The structure's stability wasn't tested in HSE06.", "The values leave out spin–orbit coupling."], "caution": "Some of these results are doubtful; see the notes after them.", "values": {"electronic_permittivity": null, "refractive_index": null, "principal_refractive_indices": null, "birefringence": null, "reflectance_below_the_gap": null, "electronic_polarisability_Å3_per_formula_unit": null, "electronic_permittivity_tensor": null, "born_charges_e": null}, "structure": {"cell": {"a": 6.444, "b": 4.175, "c": 19.996}, "sites": [["Sn", "4c", 0.156, 0.25, 0.057], ["Ge", "4c", 0.3279, 0.25, 0.8365], ["Te", "4c", 0.1172, 0.25, 0.4266], ["Te", "4c", 0.3943, 0.25, 0.6592]], "relaxed_in": "r²SCAN+rVV10", "starting_structure": "a calculated one from the Alexandria database"}, "ground_state": {"method": "r²SCAN+rVV10", "program": "dft", "energy_above_hull_meV_per_atom": 109, "magnetic_order": "none"}, "notes_on_the_results": {"notes": ["Those differ slightly, which adds to the error of any difference between the runs, and can by itself fail a check.", "The numbers that follow are only as calculated, and are too unsure to count as results. The response to a field didn't converge with the k-points of our usual mesh, and no finer one was run.", "Electronic permittivity ε∞, with the ions held: 14.70 along a, 11.83 along b and 10.29 along c, with a mean of 12.28. Well below the gap and above the vibrations, the mean gives a refractive index of 3.504, and the birefringence is 0.626. Light that passes straight through the layers has indices of 3.440 and 3.835, which differ by 0.395.", "Born charges in e, as means over directions: Sn +3.16 (principal values +1.59, +3.38 and +4.53), Ge +2.09 (principal values +1.57, +2.16 and +2.53), Te1 −2.68 (principal values −3.86, −2.86 and −1.33), Te2 −2.57 (principal values −3.40, −2.67 and −1.62).", "Where the gap without exact exchange is narrow or closed, as it is here, HSE06's electronic permittivity can be far off.", "The remaining notes are on the crystal's structure and ground state.", "Another structure of this formula, one from Alexandria in space group R-3m, lies 73 meV per atom below the crystal.", "In r²SCAN+rVV10, a gap as narrow as this crystal's is often half the real one, or less."]}, "run_times": {"this_property": ["HSE06 single point (16 atoms, 16 k-points): 44 s on 16 vCPUs (AMD EPYC).", "HSE06 DFPT permittivity and Born charges with their ground state (16 atoms, 16 k-points): 29 min on 32 vCPUs (Intel Xeon).", "r²SCAN DFPT permittivity and Born charges with their ground state (16 atoms, 16 k-points): 2.9 min on 16 vCPUs (Intel Xeon).", "r²SCAN DFPT permittivity and Born charges with their ground state (16 atoms, 80 k-points, 198-point k-mesh for the density and further k-points of its own for the field's response): 3.0 min on 16 vCPUs (AMD EPYC).", "Together these used 17 vCPU-hours."]}}